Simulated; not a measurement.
{"material": "I4₁/amd YSi₂(001) on Pm-3m TmAu(100)", "family": "joints between two conductors", "design": {"substrate": "TmAu", "film": "YSi2", "fit": 1}, "method": "One abrupt interface between two stoichiometric slabs in vacuum, at 0 K, with the film strained to the substrate. Each crystal was relaxed beforehand in r²SCAN+rVV10 in VASP. The learned potential PET-MAD ranked its faces and endings, and with D3 chose the arrangement, and but for a ferromagnet set the film's thinning and inner displacements and each slab's far face, which DFT holds as they are. r²SCAN+rVV10 in our DFT code (PAW, 480 eV, dipole correction) relaxed up to 6 Å on each side of the interface, and the same atoms of each slab alone, for up to three pairs of endings. The values are those of the pair with the highest work of separation less what its two cuts cost in the potential.", "check_against_measurements": {"summary": "The works were compared with published values for 30 pairs. The 6 pairs of solid elements, whose values rest on estimated surface energies, were 0.27 J/m² off (root mean square), but the 24 of a metal on a carbide, nitride or boride, mostly measured as liquid drops and then raised by 28% (the median by which the solid metals' calculated surface energies exceed their liquids' measured surface tensions), were 1.3 J/m² too high on average, and their differences hardly beat predicting none (1.15 against 1.26 J/m²). The work functions of 41 faces, nearly all of elements, were 0.31 eV off, and 0.11 eV too low on average. Works between other compounds, and the distance, are unchecked. About a fifth of the library was added after this comparison: most of its magnets, ordered alloys and semimetals, every crystal of over 24 atoms, and those with Pr, Nd or a noble gas.", "properties": {"work of separation": {"bar": "missed, with an error in a change of 1.18 J/m², against a bar of 0.45 and 1.44 for predicting no change", "least_change_taken_as_resolved": "1.45 J/m²"}, "contact potential": {"bar": "missed, with an error in a change of 0.41 eV, against a bar of 0.30 and 0.82 for predicting no change", "least_change_taken_as_resolved": "0.45 eV"}}}, "known_limit": "Where our DFT code holds a lanthanide's 4f shell in the core, it uses pslibrary's PAW files with an added f projector. That projector was set by agreement with VASP, so a repeat in VASP isn't wholly independent. Where a line on other endings gives only their values, their warnings weren't printed. Such an ending may have a field, charge in its bands, next to no gap or rearranged atoms, as about half of those in a test of junctions did.", "warnings": ["The 4f electrons of Tm are held in the core, as for a trivalent atom.", "Nothing tests whether the two crystals would react, or whether this interface could be grown. Other faces, endings or oxygen contents can give very different values."], "caution": "Some of these results are doubtful; see the notes after them.", "substrate": {"formula": "TmAu", "space_group": "Pm-3m", "lattice_lengths_A": [3.51, 3.51, 3.51], "face": "(100)", "cells_in_the_ending": 1, "outer_planes_before_relaxing": "Tm, Au at 1.8 Å", "bare_work_function_eV": 3.66}, "film": {"formula": "YSi2", "space_group": "I4_1/amd", "lattice_lengths_A": [3.953, 3.953, 14.593], "face": "(001)", "cells_in_the_ending": 1, "outer_planes_before_relaxing": "Si, Y at 1.2 Å, Si at 2.4 Å", "bare_work_function_eV": 4.47}, "fit": "4 cells of YSi₂(001) on 5 of TmAu(100), with [100] along [012], in 61.6 Å² and 88 atoms; the film is strained by −0.7% and −0.7% in the plane and +1.1% along its normal", "values": {"work_of_separation_J_per_m2": 2.85, "shortest_distance_across_A": 2.71, "contact_potential_eV": 0.81}, "standard_errors": {}, "definitions": {"work_of_separation_J_per_m2": "The energy to part the interface into two relaxed slabs, with the film still strained.", "shortest_distance_across_A": "The shortest distance between an atom of the substrate and one of the film.", "contact_potential_eV": "The film's work function less the substrate's, on the bare faces that join."}, "search": ["the learned potential PET-MAD, with D3's dispersion, relaxed 32 placings of 2 pairs of endings, and has a work of separation of 2.93 J/m² for this one", "TmAu ends, before relaxing and in one cell of its face, in Tm, Au at 1.8 Å", "YSi₂ ends, before relaxing and in one cell of its face, in Si, Y at 1.2 Å, Si at 2.4 Å", "the potential has no spin, and was given Y in place of Tm"], "other_endings": ["in the same DFT with TmAu ending in Au, Tm at 1.8 Å, which ranks 0.53 J/m² behind: contact potential −0.01 eV and work of separation 2.31 J/m²"], "bonding": "shortest distance across 2.71 Å (Si–Tm, the film's atom first); contacts within 1.17 times their covalent radii and 0.7 Å of both atoms' shortest: Si–Tm 22.7 per nm² at 2.71–3.32 Å, Si–Au 1.6 per nm² at 2.73 Å", "structure": {"cell_A": [[3.51, 7.019, 0.0], [-7.019, 3.51, 0.0], [0.0, 0.0, 40.96]], "symbols": "Au Tm Au Tm Au Tm Au Tm Au Tm Au Tm Au Tm Au Tm Au Tm Au Tm Au Tm Au Tm Au Tm Au Tm Au Tm Au Tm Au Tm Au Tm Au Tm Au Tm Si Y Si Si Y Si Si Y Si Si Y Si Si Y Si Si Y Si Si Y Si Si Y Si Si Y Si Si Y Si Si Y Si Si Y Si Si Y Si Si Y Si Si Y Si Si Y Si", "substrate_atoms": 40, "positions_from_the_learned_potential_A": [[-1.76, 5.27, 6.71], [-3.52, 3.51, 8.32], [-1.76, 5.27, 10.17], [-3.51, 3.51, 11.97], [-1.75, 5.26, 13.73], [-3.52, 3.52, 15.61], [-1.97, 5.09, 17.59], [-3.7, 3.36, 19.79], [-1.76, 8.77, 6.71], [-3.52, 7.02, 8.32], [-1.76, 8.78, 10.17], [-3.51, 7.02, 11.97], [-1.75, 8.77, 13.73], [-3.45, 6.99, 15.56], [-1.63, 8.88, 17.45], [-3.5, 7.24, 19.1], [-5.27, 5.27, 6.71], [3.5, 7.02, 8.32], [-5.27, 5.27, 10.17], [0.0, 0.0, 11.97], [-5.26, 5.26, 13.73], [-0.0, 0.03, 15.59], [-5.13, 5.25, 17.45], [-0.05, 0.09, 19.11], [1.75, 5.27, 6.71], [-0.01, 3.51, 8.32], [1.75, 5.27, 10.17], [-0.0, 3.51, 11.97], [1.75, 5.26, 13.73], [-0.03, 3.48, 15.6], [1.8, 5.19, 17.14], [0.04, 3.49, 19.17], [-1.76, 1.76, 6.71], [-0.01, 7.02, 8.32], [-1.76, 1.76, 10.17], [-0.0, 7.02, 11.97], [-1.75, 1.75, 13.73], [-0.02, 7.02, 15.57], [-1.89, 1.94, 17.51], [0.23, 6.84, 19.01], [0.53, 6.26, 34.25], [-0.34, 8.9, 33.14], [0.53, 6.27, 31.96], [1.42, 8.02, 30.69], [-1.22, 7.15, 29.49], [1.42, 8.03, 28.37], [-0.34, 8.9, 27.09], [0.52, 6.26, 25.95], [-3.8, 1.94, 24.72], [-1.17, 7.13, 23.56], [1.47, 8.01, 22.36], [-6.07, 5.19, 21.14], [-1.22, 2.75, 34.25], [-2.1, 5.39, 33.14], [-1.22, 2.76, 31.96], [-0.34, 4.51, 30.69], [-2.97, 3.64, 29.49], [-0.34, 4.52, 28.37], [-2.1, 5.39, 27.09], [-1.22, 2.76, 25.96], [-2.13, 5.29, 24.71], [-3.03, 3.59, 23.16], [-0.33, 4.47, 22.53], [2.03, 5.41, 20.97], [-2.98, 8.02, 34.25], [3.17, 7.14, 33.14], [-2.98, 8.03, 31.96], [-2.09, 9.78, 30.69], [2.29, 5.39, 29.49], [-2.09, 9.78, 28.37], [3.17, 7.14, 27.09], [-2.96, 8.01, 25.93], [3.11, 7.14, 24.76], [2.23, 5.39, 23.44], [-2.24, 9.75, 22.6], [-1.84, 5.39, 20.34], [-4.73, 4.51, 34.25], [1.41, 3.63, 33.14], [-4.73, 4.52, 31.96], [-3.85, 6.27, 30.69], [0.54, 1.88, 29.49], [-3.85, 6.27, 28.37], [1.41, 3.63, 27.09], [-4.73, 4.51, 25.94], [1.43, 3.63, 24.76], [0.54, 1.87, 23.51], [-3.8, 6.33, 22.51], [-1.29, 7.56, 21.17]], "relaxed_positions_A": [[-1.76, 5.27, 6.71], [-3.52, 3.51, 8.32], [-1.76, 5.27, 10.17], [-3.51, 3.51, 11.97], [-1.75, 5.26, 13.73], [-3.52, 3.52, 15.56], [-1.97, 5.09, 17.51], [-3.75, 3.38, 19.54], [-1.76, 8.77, 6.71], [-3.52, 7.02, 8.32], [-1.76, 8.78, 10.17], [-3.51, 7.02, 11.97], [-1.75, 8.77, 13.73], [-3.45, 6.98, 15.52], [-1.66, 8.88, 17.36], [-3.49, 7.27, 19.0], [-5.27, 5.27, 6.71], [3.5, 7.02, 8.32], [-5.27, 5.27, 10.17], [0.0, 0.0, 11.97], [-5.26, 5.26, 13.73], [0.01, 0.01, 15.52], [-5.13, 5.28, 17.34], [-0.08, 0.12, 18.95], [1.75, 5.27, 6.71], [-0.01, 3.51, 8.32], [1.75, 5.27, 10.17], [0.0, 3.51, 11.97], [1.75, 5.26, 13.73], [-0.05, 3.48, 15.58], [1.79, 5.18, 17.05], [0.04, 3.49, 19.08], [-1.76, 1.76, 6.71], [-0.01, 7.02, 8.32], [-1.76, 1.76, 10.17], [0.0, 7.02, 11.97], [-1.75, 1.75, 13.73], [0.01, 7.04, 15.52], [-1.96, 1.98, 17.55], [0.21, 6.81, 18.88], [0.53, 6.26, 34.23], [-0.35, 8.89, 33.13], [0.52, 6.27, 31.94], [1.41, 8.02, 30.68], [-1.22, 7.14, 29.48], [1.41, 8.02, 28.36], [-0.35, 8.89, 27.08], [0.53, 6.25, 25.88], [-3.82, 1.9, 24.67], [-1.18, 7.14, 23.4], [1.46, 8.01, 22.27], [-6.1, 5.18, 21.02], [-1.23, 2.75, 34.23], [-2.1, 5.38, 33.13], [-1.23, 2.76, 31.94], [-0.34, 4.51, 30.68], [-2.98, 3.63, 29.48], [-0.35, 4.51, 28.36], [-2.1, 5.38, 27.08], [-1.23, 2.76, 25.88], [-2.13, 5.35, 24.66], [-3.01, 3.62, 23.18], [-0.33, 4.5, 22.44], [2.02, 5.4, 20.81], [-2.98, 8.01, 34.23], [3.16, 7.14, 33.13], [-2.99, 8.02, 31.94], [-2.1, 9.77, 30.68], [2.29, 5.39, 29.48], [-2.1, 9.78, 28.36], [3.16, 7.14, 27.08], [-2.99, 8.02, 25.86], [3.1, 7.15, 24.7], [2.23, 5.4, 23.3], [-2.21, 9.77, 22.54], [-1.88, 5.38, 20.23], [-4.74, 4.5, 34.23], [1.41, 3.63, 33.13], [-4.74, 4.51, 31.94], [-3.85, 6.26, 30.68], [0.53, 1.88, 29.48], [-3.86, 6.27, 28.36], [1.41, 3.63, 27.08], [-4.74, 4.52, 25.87], [1.41, 3.65, 24.69], [0.51, 1.9, 23.39], [-3.83, 6.33, 22.41], [-1.29, 7.61, 21.0]], "largest_force_eV_per_A": 0.052}, "notes_on_the_results": {"warnings": ["The interface has rearranged, moving an atom of Si in YSi₂ by 2.2 Å. The work includes that, and another search could end elsewhere."]}, "run_times": ["structure search with the learned potential PET-MAD and D3 (88 atoms): 164 s on 16 vCPUs (AMD EPYC).", "r²SCAN+rVV10 relaxation of a slab in our DFT code, 3 runs (48 to 88 atoms): 22 to 165 s each on 16 vCPUs (AMD EPYC, Intel Xeon).", "r²SCAN+rVV10 single point of a slab in our DFT code, 5 runs (40 to 88 atoms): 19 to 240 s each on 16 vCPUs (AMD EPYC, Intel Xeon).", "r²SCAN+rVV10 relaxation of a slab in our DFT code, 2 runs (40 atoms): 72 to 95 s each on 16 vCPUs (AMD EPYC)."]}